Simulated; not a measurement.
{"formula": "La3Pd8Zn", "space_group": "R3m", "property": "Bader charges", "method": {"name": "r²SCAN, with Bader's analysis of the density", "program": "our DFT code", "known_error": "In our tests on over 100 crystals, our DFT code's and VASP's mean charges of an element differed by 0.01 e in the median, and by about 0.3 e at most, in perchlorates, where our DFT code's match a calculation with all the electrons."}, "notes": ["Sites are numbered by element in the order of the structure's list, and are given only where an element's atoms differ by 0.05 e or more.", "A Bader charge is not an oxidation state: in a salt it's usually smaller, and in an alloy it also counts how the atoms share the space.", "Our own script averages the atoms' charges, and gives any maximum of the density on a bond between two like atoms of a non-metal or metalloid to those atoms.", "Electrons between the atoms, as in an electride, count as an atom's unless the density has a maximum there."], "values": {"mean_charges_e": {"La": 1.5, "Pd": -0.57, "Zn": 0.08}, "charges_of_unlike_sites_e": {"Pd1": -0.48, "Pd2": -0.63, "Pd3": -0.59, "Pd4": -0.57}, "mean_basin_volumes_Å3": {"La": 20.8, "Pd": 19.1, "Zn": 17.5}}, "structure": {"cell": {"a": 5.475, "c": 26.852}, "sites": [["La", "3a", 0, 0, 0], ["La", "3a", 0, 0, 0.1313], ["La", "3a", 0, 0, 0.5259], ["Pd", "3a", 0, 0, 0.3206], ["Pd", "3a", 0, 0, 0.8212], ["Pd", "9b", 0.1663, 0.8337, 0.4044], ["Pd", "9b", 0.1683, 0.8317, 0.9044], ["Zn", "3a", 0, 0, 0.6559]], "relaxed_in": "r²SCAN", "starting_structure": "a calculated one from the Alexandria database"}, "ground_state": {"method": "r²SCAN", "program": "our DFT code", "energy_above_hull_meV_per_atom": 87, "magnetic_order": "none"}, "run_times": {"this_property": ["Our DFT code, r²SCAN single point with Bader charges (12 atoms, 500 k-points): 94 s on 4 vCPUs (Intel Xeon)."]}}